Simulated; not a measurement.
{"fragment": "CH3", "formula": "CH3", "covered_by": "PhEt*, 2 in the cell, or 1.3 a nm²", "abbreviations": {"PhEt": "ethylbenzene, C8H10"}, "face": "Ru(0001)", "about": "Part of a network of reactions for the thermal atomic layer deposition of Ru on itself. The slab was cut from the crystal at rev-vdW-DF2's lattice (a = 2.711, c = 4.276 Å), and is 6.4 Å thick, with its lowest 50% of atoms held. In rev-vdW-DF2's tests of this slab with Cl, CO and an adatom, a finer k-mesh than the energies' moved an energy of adsorption by up to 0.01 eV (0.5%), a wider cell (where the site was the same) by 0.01 eV (0.6%), and more held layers by 0.07 eV (3.3%), where the percentages are of those energies' mean size.", "method": "Plane-wave PAW DFT in our DFT code. rev-vdW-DF2 made the structures and vibrations, from starts that learned potentials proposed, and r²SCAN+rVV10, optB88-vdW and RPBE are single points on those structures. optB88-vdW is close kin to rev-vdW-DF2, so their agreement shows little. RPBE has no dispersion, so it binds large fragments too weakly, to the slab and to each other. A star marks what is adsorbed. Energies are electronic, with no zero-point energy unless they say so. PET-MAD ran with D3 dispersion. The slab is Ru100, with its lowest 50 atoms held, in a cell of 1.59 nm² by 25 Å, with a dipole correction. Its k-mesh is 2×2 shifted for structures and 3×3 shifted for energies, which are extrapolated from a Gaussian smearing of 0.2 eV. Each energy had a search for lower electronic states. rev-vdW-DF2's also tested for a magnet, and the other methods have spin only where it found one. In a bond or a structure the slab's atoms are marked (s) and the layer's (l), and z is from the slab's highest atom under the layer alone. Atoms count as bonded within 1.22 times the sum of their covalent radii plus 0.1 Å, and hollows of different stacking aren't told apart. Wavenumbers are with the slab held still, so by the reduced mass the stretch of a bond to one of its atoms is too low, by up to about half where that atom is much the lighter. The layer is held still too, so the stretch of a heavy atom's bond to one of its light atoms can be several times too low. The layer's copies are spectators, and whatever the equation names is added to them. Every structure has that same count, which stay whole on the slab but are arranged anew, and its energy is taken against the layer alone, as its own search arranged it, which needn't be the lowest way. What is added can squeeze the spectators into the rest of a small cell, which can cost more than on a wide face at this coverage. Only a metal atom that is added, bare or in a complex, may bond to spectators, and not if one of its ligands is their like. Any other bond to one counts as another species, and so as another step. Whether such a layer would form, or last at a process's temperature, isn't tested here.", "the_layer_alone_in_rev-vdW-DF2": {"copies_by_their_bonds": {"C to 1 Ru (×5)": 2}}, "known_errors": ["Against 9 binding energies of H, O and small molecules on Ru, Rh and Ir, derived from measurements, the mean absolute error was 0.33 eV (29% of the mean size) in rev-vdW-DF2, 0.49 (43%) in r²SCAN+rVV10, 0.33 (29%) in optB88-vdW and 0.29 (25%) in RPBE. In rev-vdW-DF2, all of them were too strong. RPBE's error is mostly that of NH₃ and two alkanes, which it binds too weakly or not at all. In rev-vdW-DF2, 7 differences between them of over 0.2 eV (0.61 on average) were 25% off, and 100% had the right sign. So rev-vdW-DF2 missed our pass mark (0.2 eV and 25%, with differences under 50% off and 85% right in sign). Trends between faces are barely tested. No measured case had a halogen, a precursor or a large ligand, or was on Mo or a compound.", "That check is of clean faces. Among spectators only two values were checked, water's binding among O on Ru and CO's barrier to burning among O on Rh (with 0.44 of a layer, against the measured 0.5), and the mean absolute error was 0.18 eV (20% of the mean size) in rev-vdW-DF2, 0.33 (37%) in r²SCAN+rVV10, 0.18 (21%) in optB88-vdW and 0.27 (30%) in RPBE. These are too few for a pass.", "A lower arrangement may exist. A fragment that is no step's reactant has seldom had such a start.", "Of 161 random states and tops on covered faces, a search twice as long from another seed found one lower by over 0.1 eV for 29 (18%), by 1.12 eV at most, and only a higher one for 25. It found one for 1 of the 2 that had none.", "In 14 random cases with no spin in the narrower cells, VASP's r²SCAN+rVV10 gave the saddles' heights over their two ends within 0.008 eV of this program's on average (1.0% of their mean size), and 0.04 eV at worst."], "search": "The learned potential PET-MAD relaxed 73 starts, and then 32 changes to the lowest. Some were set aside, as a spectator broke up (5 starts); it bonded to a spectator (2 starts). Another learned potential relaxed the lowest again. DFT relaxed 4 of the proposed structures.", "reaction": "CH3(g) → CH3*", "its_energy_eV": {"covered": {"rev-vdW-DF2": -2.3, "r²SCAN+rVV10": -2.26, "optB88-vdW": -2.17, "RPBE": -1.6, "range": "0.70 eV, 34% of their mean size (0.13 eV without RPBE)", "signs": "agree"}, "clean": {"rev-vdW-DF2": -2.48, "r²SCAN+rVV10": -2.46, "optB88-vdW": -2.33, "RPBE": -1.78}}, "rise_from_the_clean_face_eV": {"rev-vdW-DF2": 0.18, "r²SCAN+rVV10": 0.2, "optB88-vdW": 0.16, "RPBE": 0.18, "range": "0.04 eV, 22% of their mean size (0.04 eV without RPBE)", "signs": "agree"}, "in_rev-vdW-DF2": {"bonded": "C to 3 Ru", "bonded_on_the_clean_face": "C to 3 Ru", "bonds_to_the_slab_Å": {"C1–Ru(s)": [2.29, 2.31, 2.31]}, "own_bonds_Å": {"C1–H2": 1.12, "C1–H3": 1.12, "C1–H4": 1.12}, "bader_charge_e": -0.33, "bader_charges_e": {"C1": -0.4, "H2": 0.02, "H3": 0.03, "H4": 0.02}, "work_function_eV": {"the_layer_alone": 3.92, "with_it": 3.78}, "wavenumbers_cm-1": "220 225 360 411 461 473 1148 1278 1293 2696 2742 2779", "to_the_nearest_spectators_Å": ["H4–H(l) 2.59", "H2–H(l) 3.33"], "structure_Å": "C1 0.00 0.00 1.66; H2 -0.02 -1.04 2.07; H3 -0.91 0.52 2.07; H4 0.89 0.50 2.12; Ru(s) 0.00 -1.55 -0.05; Ru(s) -1.34 0.78 -0.05; Ru(s) 1.32 0.76 -0.06; H(l) 1.92 2.84 2.54; H(l) 3.13 -2.01 2.56"}, "notes": ["Some of the clean face's values are from a cell of another width."], "run_times": ["a search for a fragment's layers with the learned potential PET-MAD (208 atoms): 3,954 s on 16 vCPUs (AMD EPYC).", "anneals by molecular dynamics, and relaxations with a learned potential, and not DFT (136 atoms): 114 s on one shared H100.", "relaxations with a learned potential, and not DFT, 2 runs (136 to 140 atoms): 2 s each on one shared H100.", "rev-vdW-DF2 relaxation of a slab in our DFT code, 8 runs (136 to 140 atoms): 252 to 2,699 s each on 16 vCPUs (AMD EPYC, Intel Xeon).", "rev-vdW-DF2 single point on a slab in our DFT code, with a search for lower electronic states, 3 runs (136 to 140 atoms): 80 to 1,186 s each on 16 vCPUs (AMD EPYC, Intel Xeon).", "a search for a fragment's poses with the learned potential PET-MAD (104 atoms): 128 s on 16 vCPUs (AMD EPYC).", "a search for a fragment's poses among spectators with the learned potential PET-MAD (140 atoms): 718 s on 16 vCPUs (Intel Xeon).", "r²SCAN+rVV10 single point on a slab in our DFT code, with a search for lower electronic states, 2 runs (136 to 140 atoms): 437 to 488 s each on 16 vCPUs (AMD EPYC, Intel Xeon).", "optB88-vdW single point on a slab in our DFT code, with a search for lower electronic states, 2 runs (136 to 140 atoms): 120 to 142 s each on 16 vCPUs (AMD EPYC).", "RPBE single point on a slab in our DFT code, with a search for lower electronic states, 2 runs (136 to 140 atoms): 73 to 109 s each on 16 vCPUs (AMD EPYC).", "rev-vdW-DF2 force constants of an adsorbate by finite differences in our DFT code (140 atoms): 1,651 s on 16 vCPUs (Intel Xeon)."]}